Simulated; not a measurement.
{"formula": "ScCuZn", "space_group": "Amm2", "property": "electric field gradients and quadrupole couplings", "method": {"name": "r²SCAN", "program": "dft", "known_error": "In our tests on 74 crystals, 83 quadrupole couplings of various elements lay typically 10% from the measured ones, and within 25% four times in five, though small ones can be far off."}, "notes": ["The gradients are for atoms at rest. Vzz is the tensor's principal value of largest size. A coupling is the size of eQVzz/h, for the isotope's tabulated quadrupole moment Q (Stone, IAEA, INDC(NDS)-0833, 2021). A site's number counts its element's sites in the structure's order."], "caution": "Some of these results are doubtful; see the notes after them.", "values": {"sites": {"Sc1": {"Vzz_1e21_V_per_m2": 1.15, "asymmetry": 0.23, "isotope": "45Sc", "quadrupole_coupling_size_MHz": 6.14, "highest_NQR_line_MHz": 1.31}, "Sc2": {"Vzz_1e21_V_per_m2": -0.38, "asymmetry": 0.48, "isotope": "45Sc", "quadrupole_coupling_size_MHz": 2.04, "highest_NQR_line_MHz": 0.427}, "Cu1": {"Vzz_1e21_V_per_m2": -1.14, "asymmetry": 0.03, "Vzz_axis": "at 46° to its shortest bond (to Zn)", "isotope": "63Cu", "quadrupole_coupling_size_MHz": 6.04, "highest_NQR_line_MHz": 3.02}, "Cu2": {"Vzz_1e21_V_per_m2": -1.12, "asymmetry": 0.13, "Vzz_axis": "towards a neighbouring Cu", "isotope": "63Cu", "quadrupole_coupling_size_MHz": 5.95, "highest_NQR_line_MHz": 2.98}, "Zn1": {"Vzz_1e21_V_per_m2": 0.05, "asymmetry": 0.51, "isotope": "67Zn", "quadrupole_coupling_size_MHz": 0.151, "highest_NQR_line_MHz": 0.043}, "Zn2": {"Vzz_1e21_V_per_m2": -1.84, "asymmetry": 0.44, "isotope": "67Zn", "quadrupole_coupling_size_MHz": 5.42, "highest_NQR_line_MHz": 1.57}, "Zn3": {"Vzz_1e21_V_per_m2": -2.0, "asymmetry": 0.46, "isotope": "67Zn", "quadrupole_coupling_size_MHz": 5.9, "highest_NQR_line_MHz": 1.7}}}, "structure": {"cell": {"a": 8.269, "b": 5.116, "c": 8.825}, "sites": [["Sc", "4c", 0.186, 0, 0], ["Sc", "4c", 0.2992, 0, 0.3317], ["Cu", "4c", 0.2507, 0, 0.6675], ["Cu", "4d", 0, 0.2498, 0.2545], ["Zn", "2a", 0, 0, 0.5051], ["Zn", "2b", 0.5, 0, 0.8344], ["Zn", "4e", 0.5, 0.2483, 0.0821]], "relaxed_in": "r²SCAN", "starting_structure": "a calculated one from the Materials Project"}, "ground_state": {"method": "r²SCAN", "program": "dft", "energy_above_hull_meV_per_atom": 12, "magnetic_order": "none"}, "notes_on_the_results": {"notes": ["At Cu2, a coarser mesh of k-points changes the gradient by 8%.", "By Löwdin's projections, Cu1's d orbitals hold 9.73 electrons, and dxy + dx²−y² − (dxz + dyz)/2 − dz² is −0.02, with z along the axis of Vzz; Cu2's d orbitals hold 9.72 electrons, and dxy + dx²−y² − (dxz + dyz)/2 − dz² is −0.01, with z along the axis of Vzz. These counts move charge from anions to cations, so they compare only between sites with like neighbours, and to about 0.03 electron. A positive imbalance makes Vzz more positive, but uneven p orbitals, which aren't counted, often outweigh it.", "At Sc1, Sc2, Zn1, Zn2 and Zn3, a coarser mesh of k-points may change the gradient by up to a quarter, or by 0.04 × 10²¹ V/m² where it is small.", "The remaining notes are on the crystal's structure and ground state.", "The crystal lies 12 meV per atom above another structure of this formula, one from OQMD in space group P-62m."]}, "run_times": {"this_property": ["r²SCAN single point with electric field gradients, 2 runs (12 atoms): 10 s (500 k-points) and 35 s (1,024 k-points) on 16 vCPUs (AMD EPYC).", "r²SCAN single point (12 atoms, 500 k-points): 29 s on 16 vCPUs (AMD EPYC).", "Together these used 20 vCPU-minutes."]}}